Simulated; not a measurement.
{"formula": "NbOICl2", "space_group": "C2", "property": "spin–orbit splittings at the band edges", "method": {"name": "r²SCAN with spin–orbit coupling", "program": "dft", "known_error": "In our tests on 11 semiconductors with no atom heavier than tellurium, r²SCAN's split-off energies were typically 5% under the measured ones (in Carrier and Wei, arXiv:cond-mat/0403409), while its gaps are usually too narrow, and its spin splittings have had only one test against measurement (Sakano et al., arXiv:1205.3005)."}, "notes": ["The bands, and so the gap, were made self-consistent with spin–orbit coupling, with no atom moved.", "Coordinates of k are in the reciprocal axes of the conventional cell.", "The remaining notes are on the crystal's structure and ground state.", "The gap of a halide in r²SCAN+rVV10 is typically 25 to 35% too narrow, by our tests."], "structure": {"cell": {"a": 13.815, "b": 3.873, "c": 11.605, "beta": 123.04}, "sites": [["Nb", "4c", 0.1283, 0, 0.1934], ["O", "4c", 0.1196, 0.5365, 0.1771], ["I", "4c", 0.1464, 0.5426, 0.6969], ["Cl", "4c", 0.0922, 0.0491, 0.9538], ["Cl", "4c", 0.1211, 0.0434, 0.3855]], "relaxed_in": "r²SCAN+rVV10", "starting_structure": "a calculated one from the Open Quantum Materials Database"}, "values": {"r²SCAN_gap_without_the_coupling_eV": 1.55, "r²SCAN_gap_with_the_coupling_eV": 1.47, "valence_top_at": "near k = (0, 0, 0.08)", "conduction_bottom_at": "near k = (0.33, 0, −0.08)", "valence_spin_splitting_meV": 11, "valence_spin_splitting_coefficient_α_eV_Å": 0.11, "conduction_spin_splitting_meV": 21}, "ground_state": {"method": "r²SCAN+rVV10", "program": "dft", "energy_above_hull_meV_per_atom": 3, "magnetic_order": "none"}, "notes_on_the_results": {"notes": ["Without the coupling, neither edge is a threefold level that lies clear of the other bands, so no split-off energy is given.", "Spins at the valence edge: the band's two branches lie 11 meV apart. The edge lies 0.054 Å⁻¹ from Γ, where time reversal makes them meet, and 2.9 meV higher than the band there. Near Γ they part by 2αk, with a linear coefficient α of 0.11 eV Å roughly along [1 0 2], 0.09 along [0 1 0], and next to nothing at right angles to both. The spins mix Rashba's pattern with a radial one. Their component along any one axis makes up at most 73% of their squared length, with each direction of k weighted by its splitting squared. But the spin–orbit field that splits the branches keeps less to one axis than the spins do, since they follow it more fully along some axes than along others. The field's share, which is the largest α² over the sum of α² along α's three principal axes, is 60%, and counts as the overall share. Rashba's pattern makes up 17% of the spins' squared length, with the same weights.", "Spins at the conduction edge: the band's two branches lie 21 meV apart. The edge lies 0.158 Å⁻¹ from Γ, where time reversal makes them meet, and 31 meV lower than the band there. That is more than the splitting, so the edge has been moved by something else, and no linear coefficient describes it. Close to Γ the band's branches part by 2αk, with α of 0.18 eV Å roughly along [1 0 1] and next to nothing across it, which doesn't count as the edge's."]}, "run_times": {"this_property": ["r²SCAN single point, 2 runs (10 atoms): 13 s (36 k-points) and 29 s (144 k-points) on 4 vCPUs (Intel Xeon).", "r²SCAN single point with band energies (10 atoms, 36 k-points, bands at 99 k-points): 19 s on 16 vCPUs (Intel Xeon).", "r²SCAN single point with band energies (10 atoms, 36 k-points, bands at 22 k-points): 23 s on 4 vCPUs (Intel Xeon).", "r²SCAN+SOC single point with band energies (10 atoms, 36 k-points, with a search for the band edges over many further k-points): 77 s on 16 vCPUs (Intel Xeon).", "Together these used 30 vCPU-minutes."]}}